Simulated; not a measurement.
{"formula": "YAg3", "space_group": "I4/mmm", "property": "electric field gradients and quadrupole couplings", "method": {"name": "r²SCAN", "program": "dft", "known_error": "In our tests on 74 crystals, 83 quadrupole couplings of various elements lay typically 10% from the measured ones, and within 25% four times in five, though small ones can be far off."}, "notes": ["The gradients are for atoms at rest. Vzz is the tensor's principal value of largest size. A site's number counts its element's sites in the structure's order."], "caution": "Some of these results are doubtful; see the notes after them.", "structure": {"cell": {"a": 4.432, "c": 8.199}, "sites": [["Y", "2a", 0, 0, 0], ["Ag", "2b", 0, 0, 0.5], ["Ag", "4d", 0, 0.5, 0.25]], "relaxed_in": "r²SCAN", "starting_structure": "a calculated one from the Materials Project"}, "values": {"sites": {"Y": {"Vzz_1e21_V_per_m2": 3.53, "asymmetry": 0.0}, "Ag1": {"Vzz_1e21_V_per_m2": -4.89, "asymmetry": 0.0, "Vzz_axis": "along c"}, "Ag2": {"Vzz_1e21_V_per_m2": -1.25, "asymmetry": 0.0, "Vzz_axis": "along c"}}}, "ground_state": {"method": "r²SCAN", "program": "dft", "energy_above_hull_meV_per_atom": 52, "magnetic_order": "none"}, "notes_on_the_results": {"notes": ["At Ag2, a coarser mesh of k-points changes the gradient by 5%.", "By Löwdin's projections, Ag1's d orbitals hold 9.81 electrons, and dxy + dx²−y² − (dxz + dyz)/2 − dz² is −0.03, with z along the axis of Vzz; Ag2's d orbitals hold 9.79 electrons, and dxy + dx²−y² − (dxz + dyz)/2 − dz² is +0.01, with z along the axis of Vzz. These counts move charge from anions to cations, so they compare only between sites with like neighbours, and to about 0.03 electron. A positive imbalance makes Vzz more positive, but uneven p orbitals, which aren't counted, often outweigh it.", "At Y, a coarser mesh of k-points may change the gradient by up to a quarter, or by 0.04 × 10²¹ V/m² where it is small.", "The remaining notes are on the crystal's structure and ground state.", "Another structure of this formula, one built by analogy with a form of YAu₃, in space group Pmmn, lies 40 meV per atom below the crystal."]}, "run_times": {"this_property": ["r²SCAN single point with electric field gradients (4 atoms, 12,800 k-points): 21 s on 16 vCPUs (Intel Xeon).", "r²SCAN single point with electric field gradients (4 atoms, 5,488 k-points): 37 s on 4 vCPUs (Intel Xeon).", "r²SCAN single point (4 atoms, 15×15×15 k-mesh): 29 s on 4 vCPUs (Intel Xeon).", "Together these used 10 vCPU-minutes."]}}